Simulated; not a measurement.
{"formula": "Sr2GaBi4", "space_group": "I4/mmm", "property": "electric field gradients and quadrupole couplings", "method": {"name": "r²SCAN+rVV10", "program": "dft", "known_error": "In our tests on 74 crystals, 83 quadrupole couplings of various elements lay typically 10% from the measured ones, and within 25% four times in five, though small ones can be far off."}, "notes": ["The gradients are for atoms at rest. Vzz is the tensor's principal value of largest size. A coupling is the size of eQVzz/h, for the isotope's tabulated quadrupole moment Q (Stone, IAEA, INDC(NDS)-0833, 2021, and for Bi arXiv:2503.19488). The gradients are calculated with harder PAW data than usual, which can change the gradients at elements other than Bi by about a tenth.", "Spin–orbit coupling is left out, which can move the gradients at and beside Bi. In our tests it moved some heavy elements' by next to nothing, and Bi's in Bi₂Se₃ by over half."], "caution": "Some of these results are doubtful; see the notes after them.", "values": {"sites": {"Sr": {"Vzz_1e21_V_per_m2": 2.09, "asymmetry": 0.58, "isotope": "87Sr", "quadrupole_coupling_size_MHz": 15.4, "highest_NQR_line_MHz": 2.49}, "Ga": {"Vzz_1e21_V_per_m2": 3.55, "asymmetry": 0.0, "isotope": "69Ga", "quadrupole_coupling_size_MHz": 14.7, "highest_NQR_line_MHz": 7.35}, "Bi": {"Vzz_1e21_V_per_m2": -73.2, "asymmetry": 0.59, "Vzz_axis": "at 86° to its shortest bond (to Bi)", "isotope": "209Bi", "quadrupole_coupling_size_MHz": 747, "highest_NQR_line_MHz": 121}}}, "structure": {"cell": {"a": 6.715, "c": 10.187}, "sites": [["Sr", "4c", 0, 0.5, 0], ["Ga", "2a", 0, 0, 0], ["Bi", "8f", 0.25, 0.25, 0.25]], "relaxed_in": "r²SCAN+rVV10", "starting_structure": "a calculated one from the Alexandria database"}, "ground_state": {"method": "r²SCAN+rVV10", "program": "dft", "energy_above_hull_meV_per_atom": 103, "magnetic_order": "none"}, "notes_on_the_results": {"notes": ["By Löwdin's projections, Bi's p orbital along the axis of Vzz holds 1.32 electrons, and the two across it 0.99 each on average. These counts move charge from anions to cations, so they compare only between sites with like neighbours, and to about 0.03 electron. In our tests such counts followed large changes of a gradient, but not always those of about 10%.", "At Sr and Ga, a coarser mesh of k-points may change the gradient by up to a quarter, or by 0.04 × 10²¹ V/m² where it is small."]}, "run_times": {"this_property": ["r²SCAN+rVV10 single point with electric field gradients, 2 runs (7 atoms, 800 eV cutoff): 31 s (800 k-points) and 47 s (12×12×12 k-mesh) on 16 vCPUs (AMD EPYC).", "r²SCAN+rVV10 single point (7 atoms, 432 k-points): 27 s on 4 vCPUs (AMD EPYC).", "Together these used 23 vCPU-minutes."]}}